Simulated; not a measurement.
{"formula": "Bi7Fe3Ti3O21", "space_group": "Cm", "property": "refractive index and optical absorption", "method": {"name": "r²SCAN+U by independent particles, moved to HSE06's gap, without excitons, local fields, phonons or spin–orbit coupling", "program": "dft", "known_error": "We have no test on magnets, and in our tests on 54 other crystals with direct gaps over 1.2 eV, it missed the refractive index measured below the gap by 3% on average."}, "notes": ["In a magnet one shift for all transitions is crude, and those within an ion's own shell, which colour many such crystals, are missing. If p, d or f levels of Bi form a band edge, spin–orbit coupling mixes them, which can brighten a weak or forbidden transition, though not one that parity forbids, and can shrink the spread between polarisations.", "Spin–orbit coupling, which is left out, narrows the band gap by an estimated 0.20 eV, and may move the onsets by as much.", "The onsets share the error of HSE06's gap. In our tests on 44 magnetic insulators of 3d metals, HSE06 missed the measured gap, mostly an edge of absorption, by 0.7 eV on average, and was usually too wide.", "The remaining notes are on the crystal's structure and ground state.", "In our tests on oxides, the gap in r²SCAN with a U missed measured ones by 0.5 eV on average, and was about as often too wide as too narrow.", "With spin–orbit coupling a gap in r²SCAN+U is usually too narrow, so it needn't be nearer the real one than the gap without.", "r²SCAN+U can choose the wrong magnetic order, or give one to a crystal that really has none."], "caution": "The crystal's structure or ground state is in some doubt; see the notes after the results.", "structure": {"cell": {"a": 5.707, "b": 5.55, "c": 28.331, "beta": 95.35}, "sites": [["Bi", "2a", 0, 0, 0], ["Bi", "2a", 0.0337, 0, 0.1657], ["Bi", "2a", 0.0862, 0, 0.3052], ["Bi", "2a", 0.1584, 0, 0.4589], ["Bi", "2a", 0.2425, 0, 0.6014], ["Bi", "2a", 0.3242, 0, 0.7426], ["Bi", "2a", 0.4475, 0, 0.9118], ["Fe", "2a", 0.4874, 0, 0.2409], ["Fe", "2a", 0.6211, 0, 0.5219], ["Fe", "2a", 0.7017, 0, 0.6639], ["Ti", "2a", 0.4377, 0, 0.0971], ["Ti", "2a", 0.5617, 0, 0.3809], ["Ti", "2a", 0.7888, 0, 0.8109], ["O", "2a", 0.3747, 0, 0.0341], ["O", "2a", 0.4124, 0, 0.1721], ["O", "2a", 0.4679, 0, 0.3127], ["O", "2a", 0.5329, 0, 0.4486], ["O", "2a", 0.6142, 0, 0.5907], ["O", "2a", 0.694, 0, 0.7328], ["O", "2a", 0.7925, 0, 0.8728], ["O", "4b", -0.0046, 0.2594, 0.7985], ["O", "4b", 0.1498, 0.2407, 0.1078], ["O", "4b", 0.1619, 0.2489, 0.9545], ["O", "4b", 0.1994, 0.2319, 0.2453], ["O", "4b", 0.2586, 0.2414, 0.3798], ["O", "4b", 0.3329, 0.235, 0.5157], ["O", "4b", 0.412, 0.2339, 0.658]], "relaxed_in": "r²SCAN+U (U = 2.5 eV on Fe and 1.4 eV on Ti)", "starting_structure": "a calculated one from the Materials Project"}, "values": {"refractive_index_at_long_wavelengths": 2.35, "electronic_permittivity": 5.51, "refractive_index_at_589_nm": 2.44, "refractive_index_at_589_nm_by_polarisation": {"perpendicular to the bc plane": 2.39, "along c": 2.45, "along b": 2.47}, "birefringence_at_long_wavelengths": 0.06, "birefringence_at_589_nm": 0.077, "abbe_number": 20, "onset_of_direct_absorption_at_1_per_μm_eV": 3.85, "onset_above_band_gap_eV": 0.5, "onset_of_direct_absorption_at_10_per_μm_eV": 4.34, "direct_absorption_at_589_nm_per_μm": 0, "efficiency_of_an_ideal_solar_cell_0.5_μm_thick_by_direct_absorption_percent": 0.3}, "ground_state": {"method": "r²SCAN+U", "program": "dft", "energy_above_hull_meV_per_atom": 30, "magnetic_order": "antiferromagnetic"}, "notes_on_the_results": {"notes": ["Every transition is moved up by 0.96 eV, which makes the least direct gap 3.35 eV, as in HSE06. That is also its band gap.", "The transition across r²SCAN+U's least direct gap is forbidden or nearly so: its Kane energy 2|p|²/m is under 0.01 eV. The first transition at that point whose mean Kane energy is 1 eV or more lies 1.50 eV higher.", "Direct absorption that is under 1 per μm, but can still matter in a thick piece, begins at the least direct gap of 3.35 eV.", "Some polarisation reaches 1 per μm at 3.76 eV, and at 4.07 eV all of them do, a spread of 0.31 eV. The first polarisation lies along b and the last at 24° from a, 90° apart.", "Up to 10 eV, the mean ε₂, smoothed by 0.1 eV, has peaks of 8.8 at 6.0 eV and 8.3 at 7.8 eV.", "The remaining notes are on the crystal's structure and ground state.", "The ground state's band edges weren't searched for again with spin–orbit coupling, so its gap with that may be too wide."]}, "run_times": {"this_property": ["HSE06 single point with band energies (68 atoms, 9 k-points, bands at 3 k-points, spin-polarised): 2.4 min on 32 vCPUs (AMD EPYC).", "r²SCAN+U single point with independent-particle optics (68 atoms, 40 k-points, 20-point k-mesh for the optics, 569 bands, k·p interpolation between the k-points, spin-polarised): 6.2 min on 16 vCPUs (AMD EPYC).", "r²SCAN+U single point with independent-particle optics (68 atoms, 40 k-points, 1 k-point for the optics, 154 empty bands, spin-polarised): 11 min on 16 vCPUs (AMD EPYC).", "Together these used 6.0 vCPU-hours."]}}